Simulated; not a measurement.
{"material": "amorphous Zr₀.₉Al₀.₁O₁.₆₇N₀.₁₉ on Si", "family": "amorphous insulators on silicon, germanium and other cubic channels", "design": {"channel": "Si", "host": "Zr", "guest": "Al", "share": 0.1, "nitrogen": 0.1}, "what": "one periodic stack of amorphous Zr₀.₉Al₀.₁O₁.₆₇N₀.₁₉ and Si(001), with two interfaces", "formula": "Al4Zr36N10O79Si88", "method": "A stack is periodic, with two abrupt interfaces on Si(001), and has no native oxide, interlayer, hydrogen or fixed charge. The insulator has just enough extra anions to take the electrons of the faces' cut bonds. The insulator was melted and quenched between the faces by the learned potential PET-MAD, with every mass set to 25 u, under restraints that keep the channel whole, its back bonds free of anions, the anions apart and the film unpolarised. Then r²SCAN relaxed it for up to about eight steps at one k-point, with the channel's inner planes held, and lined up the two sides by the potentials at their atoms. The insulator's edges are medians over 6 cells of the glass alone, which PET-MAD quenched and r²SCAN relaxed. They are from PBE0 with 1/ε∞ of exact exchange, in one snapshot of PET-MAD's zero-point and 300 K vibrations. The channel's edges are HSE06's at r²SCAN's lattice, with the valence edge raised as spin–orbit coupling raises r²SCAN's. The code is our DFT code, but for the channel's lattice and spin–orbit shift and the glass's ε∞, which are VASP's.", "check_against_measurements": {"summary": "This method failed its check, against internal photoemission from one group on 12 channels and photoemission from seven groups on silicon. Between channels, a change in the insulator's conduction edge over the channel's valence edge was 0.68 eV off (root mean square), where 0.5 was allowed and predicting no change gives 0.70. A change of insulator was 0.69 eV off for electrons, against 0.64, and 0.87 for holes, against 0.92. Without silica, both were about twice as far off as predicting no change. Against internal photoemission, the conduction edges of insulators other than silica lay 0.5 eV too low on silicon, on average, and 0.5 eV too high on germanium. Barriers for holes were 0.7 eV too high on average, and Al₂O₃'s and HfO₂'s on silicon 0.9 to 2.3 eV too high. Nine of the alloy channels weren't compared, SiGe among them. The channel's gap, which the barrier for electrons subtracts, is unchecked, as are the density, the permittivity and the bonds.", "properties": {}}, "caveats": ["The potential feels no long-range field, and it sets where the ions near the interface end up, and so the interface's dipole. Melting eight pairs again in r²SCAN moved their mean barriers by up to 0.7 eV, and the standard errors leave that out.", "A stack has a gap if r²SCAN gives it over 0.3 eV at its one k-point. The others are averaged in, and the mean is unsound if they are the majority.", "By our own rule, a cell is partly crystallised if its cations' strongest Bragg peak is over half a perfect crystal's. Glassy ones have 0.15 to 0.4 of it, and some lie between.", "The hybrid's gaps of these glasses can miss those of real films by about 2 eV either way. Silica's is 9.9 eV against a measured 8.9 (Afanas'ev and Stesmans, 2000)."], "why_null": "On silicon, melts by this potential put the conduction edges of Al₂O₃, AlN and ZrO₂ 0.9 to 1.7 eV below those from internal photoemission, so such melts' barriers are left null where the cations are mostly Al or mostly Zr.", "against_photoemission": "This very pair wasn't compared. In the check's ZrO₂ on Si, the insulator's conduction edge over the channel's valence edge is 0.57 eV below the median of 3 series of measurements (whose values span 1.0 eV), and the barrier for holes is 0.30 eV above the median of 3 series of measurements (whose values span 0.6 eV). Nitrogen moves the valence edge, and this design may miss by another amount.", "this_stack": {"electron_barrier_ev": null, "hole_barrier_ev": null, "r2scan_gap_at_one_k_point_ev": 0.955}, "mean_of_all_stacks": {"electron_barrier_ev": null, "hole_barrier_ev": null, "percent_with_a_gap": 70.0}, "partly_crystallised": false, "strongest_bragg_peak_of_the_cations": 0.214, "mean_atom_of_the_channel_faces": {"bonds_to_insulator_anions": 2.0, "bonds_to_insulator_cations": 0.0, "bonds_along_the_face": 0.0, "share_with_under_four_bonds": 0.0}, "largest_force_left_ev_angstrom": 0.206, "quench_ps": 13.8, "structure_from_learned_potential": {"lattice_angstrom": [[10.88, 0.0, 0.0], [0.0, 10.88, 0.0], [0.0, 0.0, 30.888]], "sites_fractional": [["Si", 0.032, 0.0182, 0.4383], ["Si", 0.2341, 0.2269, 0.4417], ["Si", 0.9657, 0.4847, 0.443], ["Si", 0.2682, 0.7758, 0.444], ["Si", 0.4723, 0.988, 0.4455], ["Si", 0.7741, 0.267, 0.4376], ["Si", 0.509, 0.5341, 0.4456], ["Si", 0.731, 0.7212, 0.4413], ["Si", 0.1238, 0.3795, 0.4009], ["Si", 0.3738, 0.1239, 0.3963], ["Si", 0.1314, 0.8743, 0.3946], ["Si", 0.3729, 0.6331, 0.398], ["Si", 0.6189, 0.3794, 0.401], ["Si", 0.8845, 0.1267, 0.3956], ["Si", 0.6255, 0.8795, 0.4026], ["Si", 0.866, 0.6174, 0.394], ["Si", 0.0059, 0.2538, 0.3525], ["Si", 0.2523, 0.0002, 0.3509], ["Si", 0.9983, 0.7478, 0.3532], ["Si", 0.2499, 0.5015, 0.3546], ["Si", 0.5006, 0.2522, 0.3542], ["Si", 0.7507, 0.0002, 0.3547], ["Si", 0.5028, 0.7555, 0.3542], ["Si", 0.742, 0.4945, 0.3516], ["Si", 0.125, 0.125, 0.3082], ["Si", 0.375, 0.375, 0.3082], ["Si", 0.125, 0.625, 0.3082], ["Si", 0.375, 0.875, 0.3082], ["Si", 0.625, 0.125, 0.3082], ["Si", 0.875, 0.375, 0.3082], ["Si", 0.625, 0.625, 0.3082], ["Si", 0.875, 0.875, 0.3082], ["Si", 0.0, 0.0, 0.2642], ["Si", 0.25, 0.25, 0.2642], ["Si", 0.0, 0.5, 0.2642], ["Si", 0.25, 0.75, 0.2642], ["Si", 0.5, 0.0, 0.2642], ["Si", 0.75, 0.25, 0.2642], ["Si", 0.5, 0.5, 0.2642], ["Si", 0.75, 0.75, 0.2642], ["Si", 0.125, 0.375, 0.2201], ["Si", 0.375, 0.125, 0.2201], ["Si", 0.125, 0.875, 0.2201], ["Si", 0.375, 0.625, 0.2201], ["Si", 0.625, 0.375, 0.2201], ["Si", 0.875, 0.125, 0.2201], ["Si", 0.625, 0.875, 0.2201], ["Si", 0.875, 0.625, 0.2201], ["Si", 0.0, 0.25, 0.1761], ["Si", 0.25, 0.0, 0.1761], ["Si", 0.0, 0.75, 0.1761], ["Si", 0.25, 0.5, 0.1761], ["Si", 0.5, 0.25, 0.1761], ["Si", 0.75, 0.0, 0.1761], ["Si", 0.5, 0.75, 0.1761], ["Si", 0.75, 0.5, 0.1761], ["Si", 0.125, 0.125, 0.1321], ["Si", 0.375, 0.375, 0.1321], ["Si", 0.125, 0.625, 0.1321], ["Si", 0.375, 0.875, 0.1321], ["Si", 0.625, 0.125, 0.1321], ["Si", 0.875, 0.375, 0.1321], ["Si", 0.625, 0.625, 0.1321], ["Si", 0.875, 0.875, 0.1321], ["Si", 0.0032, 0.0007, 0.0873], ["Si", 0.2507, 0.2504, 0.0871], ["Si", 0.996, 0.5078, 0.0892], ["Si", 0.2474, 0.759, 0.0867], ["Si", 0.5023, 0.998, 0.0876], ["Si", 0.7402, 0.2588, 0.09], ["Si", 0.4984, 0.5043, 0.086], ["Si", 0.7489, 0.7506, 0.0862], ["Si", 0.1262, 0.3875, 0.0472], ["Si", 0.3839, 0.1278, 0.0436], ["Si", 0.1344, 0.8909, 0.0384], ["Si", 0.3751, 0.6366, 0.0429], ["Si", 0.6281, 0.3853, 0.0411], ["Si", 0.8684, 0.1319, 0.051], ["Si", 0.6288, 0.8779, 0.0407], ["Si", 0.8799, 0.634, 0.0415], ["Si", 0.9745, 0.2769, 0.0118], ["Si", 0.2875, 0.9988, 0.9921], ["Si", 0.0239, 0.7457, 0.9976], ["Si", 0.2252, 0.5335, 0.0024], ["Si", 0.5288, 0.2317, 0.0003], ["Si", 0.7418, 0.0297, 0.0017], ["Si", 0.4836, 0.7739, 0.9962], ["Si", 0.7795, 0.4862, 0.9974], ["Zr", 0.3869, 0.0052, 0.6927], ["O", 0.4502, 0.4905, 0.6191], ["O", 0.6017, 0.3094, 0.6395], ["Zr", 0.4154, 0.9828, 0.8088], ["O", 0.2633, 0.6061, 0.6947], ["O", 0.5719, 0.0995, 0.6982], ["N", 0.6093, 0.9907, 0.7973], ["O", 0.7152, 0.9982, 0.5768], ["O", 0.44, 0.6047, 0.7765], ["Zr", 0.688, 0.9394, 0.7323], ["O", 0.3132, 0.6763, 0.8857], ["O", 0.249, 0.4032, 0.6442], ["Zr", 0.665, 0.6456, 0.9025], ["Zr", 0.993, 0.9603, 0.7615], ["Zr", 0.5084, 0.2368, 0.7402], ["Zr", 0.9336, 0.1466, 0.6775], ["O", 0.0712, 0.2477, 0.6493], ["N", 0.4626, 0.9524, 0.6329], ["O", 0.7905, 0.1774, 0.6399], ["Al", 0.3466, 0.8726, 0.5952], ["Zr", 0.5095, 0.4786, 0.8128], ["O", 0.5549, 0.7747, 0.8631], ["Zr", 0.9309, 0.5696, 0.6516], ["O", 0.0762, 0.0368, 0.7077], ["O", 0.7954, 0.7682, 0.8856], ["O", 0.3188, 0.1731, 0.6677], ["O", 0.62, 0.6299, 0.4598], ["O", 0.1104, 0.068, 0.7963], ["O", 0.7491, 0.507, 0.6555], ["O", 0.7334, 0.5456, 0.9517], ["N", 0.4354, 0.724, 0.5912], ["N", 0.3754, 0.1002, 0.7566], ["O", 0.7074, 0.922, 0.6626], ["Zr", 0.1159, 0.1925, 0.922], ["O", 0.8045, 0.9939, 0.9555], ["O", 0.3718, 0.8793, 0.4574], ["O", 0.4628, 0.9972, 0.8819], ["O", 0.9831, 0.8051, 0.9518], ["O", 0.9982, 0.935, 0.4798], ["Zr", 0.1095, 0.3772, 0.5954], ["O", 0.1312, 0.1225, 0.4552], ["N", 0.1049, 0.5706, 0.8608], ["O", 0.633, 0.1267, 0.9902], ["O", 0.2725, 0.0755, 0.9466], ["O", 0.1587, 0.6207, 0.7726], ["O", 0.6407, 0.4492, 0.7439], ["O", 0.2679, 0.8684, 0.7014], ["Zr", 0.7457, 0.366, 0.5985], ["N", 0.5133, 0.173, 0.5755], ["Zr", 0.8431, 0.8654, 0.6032], ["Zr", 0.1928, 0.7153, 0.8309], ["O", 0.2745, 0.2576, 0.58], ["Zr", 0.3558, 0.1391, 0.5378], ["N", 0.0277, 0.5687, 0.4834], ["O", 0.0452, 0.1832, 0.9796], ["O", 0.0385, 0.8145, 0.811], ["O", 0.7104, 0.739, 0.6056], ["O", 0.5109, 0.6531, 0.6839], ["Zr", 0.582, 0.4812, 0.681], ["O", 0.4477, 0.357, 0.696], ["O", 0.7673, 0.2486, 0.5521], ["O", 0.9244, 0.4135, 0.6076], ["Zr", 0.3761, 0.7257, 0.7325], ["Zr", 0.2427, 0.2303, 0.7863], ["O", 0.2815, 0.484, 0.9578], ["O", 0.9009, 0.2863, 0.721], ["Zr", 0.2802, 0.6076, 0.6263], ["O", 0.2063, 0.7196, 0.4881], ["O", 0.571, 0.2218, 0.8624], ["O", 0.5289, 0.7252, 0.9474], ["Zr", 0.6262, 0.0879, 0.6313], ["Zr", 0.0882, 0.8722, 0.6666], ["Al", 0.1543, 0.5184, 0.7267], ["Zr", 0.2483, 0.4826, 0.8947], ["O", 0.1217, 0.635, 0.9878], ["O", 0.3003, 0.2683, 0.487], ["O", 0.3806, 0.8784, 0.974], ["O", 0.2966, 0.12, 0.8412], ["O", 0.1888, 0.3516, 0.7312], ["O", 0.5095, 0.8638, 0.7192], ["O", 0.6704, 0.2342, 0.7727], ["Zr", 0.8089, 0.3712, 0.764], ["O", 0.2522, 0.8886, 0.8608], ["O", 0.4016, 0.4647, 0.8614], ["O", 0.8001, 0.999, 0.8551], ["O", 0.8786, 0.3743, 0.9885], ["O", 0.9679, 0.9859, 0.6353], ["O", 0.8459, 0.2864, 0.8241], ["Zr", 0.9072, 0.9238, 0.91], ["O", 0.8918, 0.5184, 0.7978], ["O", 0.4297, 0.5176, 0.4914], ["O", 0.7118, 0.1748, 0.4719], ["O", 0.0257, 0.8115, 0.7251], ["Zr", 0.5675, 0.7884, 0.6405], ["O", 0.9566, 0.7944, 0.5597], ["Zr", 0.412, 0.3006, 0.6242], ["O", 0.8446, 0.0452, 0.7331], ["Zr", 0.4829, 0.5671, 0.5566], ["O", 0.2166, 0.7979, 0.6223], ["O", 0.0992, 0.5608, 0.6175], ["O", 0.299, 0.98, 0.5571], ["Zr", 0.9938, 0.759, 0.5002], ["O", 0.3395, 0.8245, 0.7883], ["O", 0.2689, 0.2871, 0.9003], ["Zr", 0.9596, 0.6715, 0.7655], ["Zr", 0.7072, 0.1528, 0.8302], ["O", 0.6518, 0.5365, 0.8525], ["O", 0.944, 0.7535, 0.6478], ["O", 0.283, 0.5321, 0.5604], ["Zr", 0.4195, 0.1782, 0.8986], ["O", 0.1308, 0.3348, 0.8202], ["N", 0.7931, 0.8113, 0.7706], ["O", 0.8696, 0.3723, 0.4568], ["O", 0.4089, 0.3268, 0.7885], ["Al", 0.1586, 0.0171, 0.8487], ["Zr", 0.4072, 0.8254, 0.9011], ["Zr", 0.9951, 0.4217, 0.8475], ["O", 0.1025, 0.381, 0.5323], ["Al", 0.203, 0.283, 0.6797], ["O", 0.6414, 0.4852, 0.5642], ["Zr", 0.7097, 0.852, 0.8292], ["Zr", 0.2014, 0.5002, 0.5012], ["N", 0.9903, 0.5509, 0.7129], ["Zr", 0.6568, 0.1218, 0.5308], ["O", 0.8162, 0.7561, 0.482], ["O", 0.4964, 0.0573, 0.4928], ["O", 0.4763, 0.2598, 0.9526], ["O", 0.0329, 0.351, 0.9051], ["N", 0.0457, 0.0421, 0.8908]]}, "structure_after_r2scan": {"lattice_angstrom": [[10.88, 0.0, 0.0], [0.0, 10.88, 0.0], [0.0, 0.0, 30.888]], "sites_fractional": [["Si", 0.0269, 0.0114, 0.4375], ["Si", 0.2285, 0.2189, 0.4386], ["Si", 0.9714, 0.4772, 0.4418], ["Si", 0.261, 0.7805, 0.4406], ["Si", 0.4728, 0.983, 0.441], ["Si", 0.7713, 0.2667, 0.4386], ["Si", 0.5074, 0.5296, 0.444], ["Si", 0.7328, 0.7133, 0.4403], ["Si", 0.1206, 0.3718, 0.3986], ["Si", 0.3744, 0.1226, 0.3946], ["Si", 0.1268, 0.8758, 0.3917], ["Si", 0.3684, 0.6306, 0.3985], ["Si", 0.6181, 0.3775, 0.4008], ["Si", 0.8804, 0.1253, 0.3968], ["Si", 0.6292, 0.8751, 0.402], ["Si", 0.8692, 0.613, 0.3937], ["Si", 0.0011, 0.2483, 0.3518], ["Si", 0.2513, 0.0004, 0.3496], ["Si", 0.9964, 0.7458, 0.3521], ["Si", 0.2485, 0.4991, 0.3542], ["Si", 0.5009, 0.2523, 0.3533], ["Si", 0.7503, 0.9994, 0.3543], ["Si", 0.5009, 0.7527, 0.3543], ["Si", 0.742, 0.4928, 0.3513], ["Si", 0.125, 0.125, 0.3082], ["Si", 0.375, 0.375, 0.3082], ["Si", 0.125, 0.625, 0.3082], ["Si", 0.375, 0.875, 0.3082], ["Si", 0.625, 0.125, 0.3082], ["Si", 0.875, 0.375, 0.3082], ["Si", 0.625, 0.625, 0.3082], ["Si", 0.875, 0.875, 0.3082], ["Si", 0.0, 0.0, 0.2642], ["Si", 0.25, 0.25, 0.2642], ["Si", 0.0, 0.5, 0.2642], ["Si", 0.25, 0.75, 0.2642], ["Si", 0.5, 0.0, 0.2642], ["Si", 0.75, 0.25, 0.2642], ["Si", 0.5, 0.5, 0.2642], ["Si", 0.75, 0.75, 0.2642], ["Si", 0.125, 0.375, 0.2201], ["Si", 0.375, 0.125, 0.2201], ["Si", 0.125, 0.875, 0.2201], ["Si", 0.375, 0.625, 0.2201], ["Si", 0.625, 0.375, 0.2201], ["Si", 0.875, 0.125, 0.2201], ["Si", 0.625, 0.875, 0.2201], ["Si", 0.875, 0.625, 0.2201], ["Si", 0.0, 0.25, 0.1761], ["Si", 0.25, 0.0, 0.1761], ["Si", 0.0, 0.75, 0.1761], ["Si", 0.25, 0.5, 0.1761], ["Si", 0.5, 0.25, 0.1761], ["Si", 0.75, 0.0, 0.1761], ["Si", 0.5, 0.75, 0.1761], ["Si", 0.75, 0.5, 0.1761], ["Si", 0.125, 0.125, 0.1321], ["Si", 0.375, 0.375, 0.1321], ["Si", 0.125, 0.625, 0.1321], ["Si", 0.375, 0.875, 0.1321], ["Si", 0.625, 0.125, 0.1321], ["Si", 0.875, 0.375, 0.1321], ["Si", 0.625, 0.625, 0.1321], ["Si", 0.875, 0.875, 0.1321], ["Si", 0.0043, 0.9982, 0.0872], ["Si", 0.2521, 0.2478, 0.0874], ["Si", 0.9982, 0.5038, 0.0893], ["Si", 0.2486, 0.7561, 0.0868], ["Si", 0.503, 0.9964, 0.0878], ["Si", 0.7434, 0.2539, 0.0897], ["Si", 0.5002, 0.5007, 0.0864], ["Si", 0.7506, 0.7478, 0.0864], ["Si", 0.1251, 0.3796, 0.0471], ["Si", 0.3827, 0.1234, 0.0433], ["Si", 0.1314, 0.8838, 0.0381], ["Si", 0.3731, 0.6281, 0.0433], ["Si", 0.6262, 0.3772, 0.0413], ["Si", 0.8699, 0.1258, 0.0496], ["Si", 0.628, 0.8733, 0.041], ["Si", 0.8789, 0.6267, 0.0419], ["Si", 0.9754, 0.2702, 0.0099], ["Si", 0.2854, 0.9907, 0.9937], ["Si", 0.0242, 0.7331, 0.9982], ["Si", 0.2247, 0.5227, 0.0025], ["Si", 0.5284, 0.2236, 0.9995], ["Si", 0.7401, 0.023, 0.0016], ["Si", 0.48, 0.7671, 0.9986], ["Si", 0.7791, 0.4759, 0.9994], ["Zr", 0.3839, 0.9761, 0.6923], ["O", 0.4465, 0.4552, 0.6171], ["O", 0.5972, 0.2766, 0.6369], ["Zr", 0.4059, 0.9534, 0.8101], ["O", 0.2621, 0.5723, 0.6935], ["O", 0.564, 0.071, 0.6986], ["N", 0.5992, 0.9593, 0.7983], ["O", 0.7102, 0.9699, 0.5766], ["O", 0.4627, 0.5726, 0.7687], ["Zr", 0.6847, 0.9112, 0.7331], ["O", 0.2828, 0.6652, 0.8952], ["O", 0.2467, 0.3689, 0.6434], ["Zr", 0.6501, 0.6252, 0.9061], ["Zr", 0.9904, 0.9271, 0.7612], ["Zr", 0.5067, 0.2097, 0.7415], ["Zr", 0.9331, 0.1128, 0.6782], ["O", 0.0691, 0.2157, 0.65], ["N", 0.4597, 0.9229, 0.6323], ["O", 0.7873, 0.1433, 0.6429], ["Al", 0.3446, 0.8426, 0.5946], ["Zr", 0.4825, 0.4588, 0.8154], ["O", 0.5379, 0.7501, 0.8648], ["Zr", 0.9272, 0.5387, 0.6531], ["O", 0.0759, 0.0016, 0.708], ["O", 0.7819, 0.745, 0.8873], ["O", 0.312, 0.1365, 0.6649], ["O", 0.6176, 0.6264, 0.4577], ["O", 0.105, 0.0403, 0.7957], ["O", 0.7423, 0.4772, 0.6569], ["O", 0.7269, 0.5313, 0.9538], ["N", 0.433, 0.6938, 0.5909], ["N", 0.3685, 0.0724, 0.7574], ["O", 0.7035, 0.894, 0.6631], ["Zr", 0.121, 0.1742, 0.9195], ["O", 0.8015, 0.9813, 0.9555], ["O", 0.3717, 0.8773, 0.4528], ["O", 0.4558, 0.9769, 0.8835], ["O", 0.979, 0.7885, 0.952], ["O", 0.9852, 0.9273, 0.4777], ["Zr", 0.1024, 0.3445, 0.597], ["O", 0.1318, 0.1114, 0.4546], ["N", 0.0804, 0.5533, 0.8564], ["O", 0.6348, 0.1217, 0.9879], ["O", 0.2702, 0.0642, 0.9467], ["O", 0.1667, 0.5912, 0.7714], ["O", 0.6334, 0.3956, 0.7402], ["O", 0.2666, 0.8368, 0.7011], ["Zr", 0.7405, 0.3436, 0.5983], ["N", 0.5057, 0.1415, 0.5734], ["Zr", 0.8407, 0.8376, 0.6024], ["Zr", 0.2007, 0.6842, 0.831], ["O", 0.2693, 0.2277, 0.5774], ["Zr", 0.3502, 0.1098, 0.5354], ["N", 0.0487, 0.5516, 0.4817], ["O", 0.0427, 0.1805, 0.9751], ["O", 0.0475, 0.7871, 0.8091], ["O", 0.7074, 0.7115, 0.6057], ["O", 0.5017, 0.6191, 0.6801], ["Zr", 0.5718, 0.4471, 0.6795], ["O", 0.4413, 0.318, 0.6944], ["O", 0.7621, 0.2132, 0.5572], ["O", 0.9191, 0.3844, 0.6095], ["Zr", 0.375, 0.6937, 0.7306], ["Zr", 0.2343, 0.2033, 0.7879], ["O", 0.275, 0.4638, 0.9581], ["O", 0.9039, 0.2519, 0.7227], ["Zr", 0.2785, 0.5756, 0.6254], ["O", 0.1902, 0.7504, 0.4851], ["O", 0.5597, 0.2043, 0.8606], ["O", 0.5225, 0.7134, 0.9499], ["Zr", 0.6257, 0.059, 0.6307], ["Zr", 0.0852, 0.8381, 0.6666], ["Al", 0.1555, 0.4866, 0.7264], ["Zr", 0.2171, 0.4669, 0.8967], ["O", 0.123, 0.6246, 0.9862], ["O", 0.2864, 0.2701, 0.4847], ["O", 0.3777, 0.8706, 0.9757], ["O", 0.286, 0.0966, 0.8427], ["O", 0.1901, 0.3202, 0.7308], ["O", 0.5106, 0.8294, 0.7164], ["O", 0.6735, 0.1884, 0.7717], ["Zr", 0.8015, 0.3347, 0.7628], ["O", 0.2543, 0.866, 0.8566], ["O", 0.3319, 0.4968, 0.8445], ["O", 0.7916, 0.9733, 0.8558], ["O", 0.8799, 0.368, 0.9868], ["O", 0.9664, 0.9537, 0.636], ["O", 0.832, 0.2619, 0.8267], ["Zr", 0.9005, 0.9037, 0.9107], ["O", 0.8761, 0.488, 0.7955], ["O", 0.4328, 0.5029, 0.4902], ["O", 0.708, 0.1789, 0.4745], ["O", 0.0185, 0.777, 0.7248], ["Zr", 0.5657, 0.7606, 0.6412], ["O", 0.9577, 0.7799, 0.559], ["Zr", 0.4064, 0.2654, 0.6219], ["O", 0.8429, 0.0114, 0.7317], ["Zr", 0.4811, 0.5398, 0.5557], ["O", 0.2151, 0.7667, 0.622], ["O", 0.0957, 0.5283, 0.6193], ["O", 0.3, 0.9524, 0.5566], ["Zr", 0.0006, 0.7489, 0.4989], ["O", 0.346, 0.7877, 0.788], ["O", 0.2747, 0.2778, 0.8959], ["Zr", 0.9666, 0.6384, 0.7685], ["Zr", 0.6996, 0.1264, 0.832], ["O", 0.615, 0.5073, 0.8594], ["O", 0.9407, 0.7209, 0.6468], ["O", 0.279, 0.5009, 0.5598], ["Zr", 0.4168, 0.159, 0.8995], ["O", 0.1074, 0.3061, 0.8166], ["N", 0.7914, 0.7879, 0.7731], ["O", 0.8677, 0.3726, 0.4569], ["O", 0.4038, 0.2984, 0.7907], ["Al", 0.1513, 0.9895, 0.8478], ["Zr", 0.3972, 0.8071, 0.9038], ["Zr", 0.9788, 0.3977, 0.8465], ["O", 0.0863, 0.3477, 0.5345], ["Al", 0.2029, 0.2501, 0.6797], ["O", 0.6419, 0.4604, 0.5627], ["Zr", 0.7, 0.8241, 0.8304], ["Zr", 0.1994, 0.4496, 0.5026], ["N", 0.9917, 0.5217, 0.714], ["Zr", 0.654, 0.0963, 0.5293], ["O", 0.8203, 0.7382, 0.4813], ["O", 0.4938, 0.0486, 0.4894], ["O", 0.4738, 0.2493, 0.9516], ["O", 0.05, 0.3456, 0.9043], ["N", 0.0423, 0.0217, 0.8908]]}, "definitions": "The barrier for holes is the channel's valence edge less the insulator's, and that for electrons is the insulator's conduction edge less the channel's. By our own rule, the glass's valence edge passes over one filled level for every 20 anions, which in oxides usually puts it 0.2 to 0.7 eV under the highest, and with nitrogen can put it further. Its conduction edge passes over up to as many empty levels that are spread over fewer than ten atoms.", "run_times": ["r²SCAN and HSE06 on the channel's crystal in our DFT code (8 atoms): 26 s on 16 vCPUs (Intel Xeon).", "melt, quench and vibrations of the glass with PET-MAD, 6 runs (103 atoms): 1,138 to 2,050 s each on 4 vCPUs (AMD EPYC, Intel Xeon).", "r²SCAN relaxation of the glass in our DFT code, 6 runs (103 atoms): 181 to 484 s each on 16 vCPUs (AMD EPYC, Intel Xeon).", "levels of the glass in our DFT code, once with HSE06 and twice with dielectric-dependent PBE0, 6 runs (103 atoms): 314 to 489 s each on 16 vCPUs (Intel Xeon).", "melt and quench of the insulator on the channel with PET-MAD, 10 runs (217 atoms): 879 to 1,432 s each on 16 vCPUs (AMD EPYC).", "r²SCAN relaxation of the stack in our DFT code, 10 runs (217 atoms): 116 to 208 s each on 16 vCPUs (AMD EPYC, Intel Xeon)."]}